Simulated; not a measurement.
{"formula": "BiHfTaO6", "space_group": "P-31c", "property": "Bader charges", "method": {"name": "r²SCAN, with Bader's analysis of the density", "program": "our DFT code", "known_error": "In our tests on over 100 crystals, our DFT code's and VASP's mean charges of an element differed by 0.01 e in the median, and by about 0.3 e at most, in perchlorates, where our DFT code's match a calculation with all the electrons."}, "notes": ["A Bader charge is not an oxidation state: in a salt it's usually smaller, and in an alloy it also counts how the atoms share the space.", "Our own script averages the atoms' charges, and gives any maximum of the density on a bond between two like atoms of a non-metal or metalloid to those atoms.", "The values leave out spin–orbit coupling.", "The remaining notes are on the crystal's structure and ground state.", "With spin–orbit coupling a gap in r²SCAN is usually too narrow, so it needn't be nearer the real one than the gap without."], "structure": {"cell": {"a": 5.396, "c": 9.802}, "sites": [["Bi", "2b", 0, 0, 0], ["Hf", "2c", "1/3", "2/3", 0.25], ["Ta", "2d", "2/3", "1/3", 0.25], ["O", "12i", 0.0123, 0.3704, 0.6392]], "relaxed_in": "r²SCAN", "starting_structure": "a calculated one from the Alexandria database"}, "values": {"mean_charges_e": {"Bi": 2.11, "Hf": 2.69, "Ta": 3.0, "O": -1.3}, "mean_basin_volumes_Å3": {"Bi": 18.0, "Hf": 10.0, "Ta": 9.0, "O": 14.4}}, "ground_state": {"method": "r²SCAN", "program": "our DFT code", "energy_above_hull_meV_per_atom": 70, "magnetic_order": "none"}, "notes_on_the_results": {"notes": ["The remaining notes are on the crystal's structure and ground state.", "Without spin–orbit coupling, a wide gap in r²SCAN of an oxide of Bi is typically within about 10% of the measured edge of absorption."]}, "run_times": {"this_property": ["Our DFT code, r²SCAN single point with Bader charges (18 atoms, 196 k-points): 27 s on 4 vCPUs (AMD EPYC)."]}}